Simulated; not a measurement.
{"formula": "Mg4In7Al", "space_group": "P-3m1", "property": "orbital make-up of the electronic states", "method": {"name": "r²SCAN, with Löwdin's projections of the states", "program": "our DFT code", "known_error": "In our tests on 61 crystals, our DFT code and VASP agreed within 0.05 eV on a centre and 1 point on a share nine times in ten, but another choice of orbitals often changes a share by 10 to 60% of itself, and typically moves a centre by 0.1 eV, or by 0.3 for an early metal's d and 0.7 for a metal's p."}, "notes": ["Our DFT code projects the states on free atoms' orbitals, made orthogonal by Löwdin's method, and our own script averages over energy, so counts and shares are approximate.", "A shell's centre is the mean energy of the middle 80% of its filled states, over all its element's atoms, and its marks are the means around their 10% and 90% points. Its count includes its share of the bonds, so a formally empty shell has one too.", "Energies are from the Fermi level, and states are counted down to −17 eV. A shell may have gaps between its marks, so its centre is a mean and needn't be a level. Weight in a distant band can pull a mark far out, and the centre too.", "Densities of states are of both spins, and are converged to about 5%, except beside narrow peaks and in dips. Those at the Fermi level are averaged over about 0.1 eV, so beside a steep edge they take in its tail.", "The rest of the states lies in shells that aren't named, such as most elements' outer s, or in no orbital, as between the atoms. Most metals' empty p shells aren't projected on, so their neighbours' counts and shares take in part of that weight.", "These states are calculated without spin–orbit coupling, which would split In 5p."], "values": {"filled_shells": {"In 5s": {"electrons_per_atom": 1.4, "centre_eV": -5.08, "lower_mark_eV": -8.6, "upper_mark_eV": -1.3}, "In 5p": {"electrons_per_atom": 2.3, "centre_eV": -3.26, "lower_mark_eV": -7.4, "upper_mark_eV": -0.7}, "Al 3p": {"electrons_per_atom": 1.8, "centre_eV": -4.02, "lower_mark_eV": -8.3, "upper_mark_eV": -0.8}}, "states_at_the_fermi_level_per_eV_per_atom": 0.42, "mean_states_per_eV_per_atom_in_ranges_from_the_fermi_level": {"−1.5 to 0 eV": 0.37, "−0.3 to 0 eV": 0.37, "0 to 0.3 eV": 0.38, "0 to 1.5 eV": 0.42}, "shares_at_the_fermi_level_percent": {"In 5p": 53, "In 5s": 19, "Al 3p": 5, "the rest": 23}, "states_at_the_fermi_level_per_eV_per_atom_of_its_element": {"In 5s": 0.14, "In 5p": 0.38, "Al 3p": 0.24}}, "structure": {"cell": {"a": 3.402, "c": 28.094}, "sites": [["Mg", "2d", "1/3", "2/3", 0.0833], ["Mg", "2d", "1/3", "2/3", 0.3395], ["In", "1a", 0, 0, 0], ["In", "2c", 0, 0, 0.2553], ["In", "2d", "1/3", "2/3", 0.5773], ["In", "2d", "1/3", "2/3", 0.8319], ["Al", "1b", 0, 0, 0.5]], "relaxed_in": "r²SCAN", "starting_structure": "a calculated one from the Alexandria database"}, "ground_state": {"method": "r²SCAN", "program": "our DFT code", "energy_above_hull_meV_per_atom": 65, "magnetic_order": "none"}, "notes_on_the_results": {"notes": ["Within 1.5 eV of the Fermi level the density of states, per eV and atom and averaged over about 0.1 eV, is highest (0.47) at the upper end of that range. Within 1.5 eV of the Fermi level it is lowest (0.30) at −0.40 eV."]}, "run_times": {"this_property": ["Our DFT code, r²SCAN single point with density of states (12 atoms, 432 k-points, 1,452-point k-mesh for the density of states): 21 s on 16 vCPUs (AMD EPYC)."]}}